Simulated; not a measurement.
{"formula": "WBe2", "space_group": "P6_3/mmc", "property": "electric field gradients and quadrupole couplings", "method": {"name": "r²SCAN", "program": "dft", "known_error": "In our tests on 74 crystals, 83 quadrupole couplings of various elements lay typically 10% from the measured ones, and within 25% four times in five, though small ones can be far off."}, "notes": ["The gradients are for atoms at rest. Vzz is the tensor's principal value of largest size. A coupling is the size of eQVzz/h, for the isotope's tabulated quadrupole moment Q (Stone, IAEA, INDC(NDS)-0833, 2021). A site's number counts its element's sites in the structure's order.", "Spin–orbit coupling is left out, which can move the gradients at and beside W. In our tests it moved some heavy elements' by next to nothing, and Bi's in Bi₂Se₃ by over half.", "We haven't compared a gradient at W with measurement, so the known error doesn't cover it."], "caution": "Some of these results are doubtful; see the notes after them.", "values": {"sites": {"W": {"Vzz_1e21_V_per_m2": -3.37, "asymmetry": 0.0}, "Be1": {"Vzz_1e21_V_per_m2": 0.23, "asymmetry": 0.0, "Vzz_axis": "along c", "isotope": "9Be", "quadrupole_coupling_size_MHz": 0.292, "highest_NQR_line_MHz": 0.146}, "Be2": {"Vzz_1e21_V_per_m2": 0.08, "asymmetry": 0.14, "Vzz_axis": "at right angles to c", "isotope": "9Be", "quadrupole_coupling_size_MHz": 0.109, "highest_NQR_line_MHz": 0.055}}}, "structure": {"cell": {"a": 4.441, "c": 7.302}, "sites": [["W", "4f", "1/3", "2/3", 0.0628], ["Be", "2a", 0, 0, 0], ["Be", "6h", 0.8298, 0.6596, 0.25]], "relaxed_in": "r²SCAN", "starting_structure": "a calculated one from the Materials Project"}, "ground_state": {"method": "r²SCAN", "program": "dft", "energy_above_hull_meV_per_atom": 0, "magnetic_order": "none"}, "notes_on_the_results": {"notes": ["At W, a coarser mesh of k-points may change the gradient by up to a quarter, or by 0.04 × 10²¹ V/m² where it is small.", "The remaining notes are on the crystal's structure and ground state.", "An estimate puts this formula's other structure higher. It rests on a stored DFT result in the DFT code's r²SCAN+rVV10, shifted by a fit to the scale of the DFT code's r²SCAN. Only the shift depends on a structure that a learned potential relaxed."]}, "run_times": {"this_property": ["r²SCAN single point with electric field gradients, 2 runs (12 atoms): 6 s (847 k-points) and 9 s (1,764 k-points) on 4 vCPUs (AMD EPYC)."]}}